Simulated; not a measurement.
{"formula": "Zn4P6ON12", "space_group": "I-43m", "property": "infrared spectrum", "method": {"name": "r²SCAN, from the harmonic vibrations at Γ and the Born charges", "program": "dft", "known_error": "In our tests of r²SCAN on 200 measured infrared and Raman lines of 41 crystals, half of the frequencies were within 1.6% and nine in ten within 7%, soft ones worst, but no intensity was compared with a measurement."}, "notes": ["By symmetry, the optical modes are 3A1 + 5E, seen in Raman spectra alone; 10T2, seen in both Raman and infrared spectra; and 2A2 + 7T1, seen in neither.", "Only a few kinds of bond are examined in naming a mode's motion, so it may also stretch others.", "The lines are at their harmonic, transverse frequencies. Stability away from Γ wasn't calculated. Intensities are areas, averaged over directions and for a mole of the formula as it's written. A relative one has the largest as 100, and is null where symmetry forbids the line. Only the main shares of the kinetic energy are given.", "The remaining notes are on the crystal's structure and ground state.", "The gap in r²SCAN is typically 20 to 30% too narrow, by our tests."], "values": {"infrared_active_lines": 10, "strongest_line_cm-1": 1028, "its_intensity_km_per_mol": 11621, "total_intensity_km_per_mol": 26772, "highest_polar_longitudinal_frequency_cm-1": 1156, "lines": [{"frequency_cm-1": 147, "symmetry": "T1", "relative_intensity": null, "raman_active": false, "kinetic_energy": "Zn 89%"}, {"frequency_cm-1": 158, "symmetry": "T2", "relative_intensity": 0, "raman_active": true, "kinetic_energy": "Zn 94%"}, {"frequency_cm-1": 171, "symmetry": "E", "relative_intensity": null, "raman_active": true, "kinetic_energy": "Zn 98%"}, {"frequency_cm-1": 194, "symmetry": "T2", "relative_intensity": 6, "raman_active": true, "kinetic_energy": "Zn 54%, N 25%, P 21%"}, {"frequency_cm-1": 222, "symmetry": "A1", "relative_intensity": null, "raman_active": true, "kinetic_energy": "Zn 97%"}, {"frequency_cm-1": 257, "symmetry": "T1", "relative_intensity": null, "raman_active": false, "kinetic_energy": "N 58%, P 36%"}, {"frequency_cm-1": 287, "symmetry": "A2", "relative_intensity": null, "raman_active": false, "kinetic_energy": "P 76%, N 24%"}, {"frequency_cm-1": 297, "symmetry": "T2", "relative_intensity": 0, "raman_active": true, "kinetic_energy": "N 84%"}, {"frequency_cm-1": 372, "symmetry": "T1", "relative_intensity": null, "raman_active": false, "kinetic_energy": "N 57%, P 40%"}, {"frequency_cm-1": 381, "symmetry": "T2", "relative_intensity": 14, "raman_active": true, "kinetic_energy": "O 94%"}, {"frequency_cm-1": 402, "symmetry": "E", "relative_intensity": null, "raman_active": true, "kinetic_energy": "N 77%, P 22%"}, {"frequency_cm-1": 437, "symmetry": "A1", "relative_intensity": null, "raman_active": true, "kinetic_energy": "N 98%"}, {"frequency_cm-1": 445, "symmetry": "T2", "relative_intensity": 6, "raman_active": true, "kinetic_energy": "N 87%"}, {"frequency_cm-1": 502, "symmetry": "T1", "relative_intensity": null, "raman_active": false, "kinetic_energy": "P 61%, N 37%"}, {"frequency_cm-1": 570, "symmetry": "T2", "relative_intensity": 12, "raman_active": true, "kinetic_energy": "P 53%, N 46%"}, {"frequency_cm-1": 582, "symmetry": "T2", "relative_intensity": 16, "raman_active": true, "kinetic_energy": "P 55%, N 43%"}, {"frequency_cm-1": 661, "symmetry": "E", "relative_intensity": null, "raman_active": true, "kinetic_energy": "N 55%, P 44%"}, {"frequency_cm-1": 758, "symmetry": "T1", "relative_intensity": null, "raman_active": false, "kinetic_energy": "N 76%, P 24%", "motion": "stretches P–N"}, {"frequency_cm-1": 761, "symmetry": "A1", "relative_intensity": null, "raman_active": true, "kinetic_energy": "N 99%"}, {"frequency_cm-1": 798, "symmetry": "E", "relative_intensity": null, "raman_active": true, "kinetic_energy": "N 79%, P 21%", "motion": "stretches P–N"}, {"frequency_cm-1": 878, "symmetry": "T2", "relative_intensity": 61, "raman_active": true, "kinetic_energy": "P 55%, N 45%", "motion": "stretches P–N"}, {"frequency_cm-1": 934, "symmetry": "T2", "relative_intensity": 15, "raman_active": true, "kinetic_energy": "N 58%, P 42%", "motion": "stretches P–N"}, {"frequency_cm-1": 974, "symmetry": "A2", "relative_intensity": null, "raman_active": false, "kinetic_energy": "N 76%, P 24%", "motion": "stretches P–N"}, {"frequency_cm-1": 1028, "symmetry": "T1", "relative_intensity": null, "raman_active": false, "kinetic_energy": "N 82%, P 18%", "motion": "stretches P–N"}, {"frequency_cm-1": 1028, "symmetry": "T2", "relative_intensity": 100, "raman_active": true, "kinetic_energy": "N 83%, P 17%", "motion": "stretches P–N"}, {"frequency_cm-1": 1103, "symmetry": "E", "relative_intensity": null, "raman_active": true, "kinetic_energy": "N 88%", "motion": "stretches P–N"}, {"frequency_cm-1": 1125, "symmetry": "T1", "relative_intensity": null, "raman_active": false, "kinetic_energy": "N 84%, P 16%", "motion": "stretches P–N"}]}, "structure": {"cell": {"a": 8.023}, "sites": [["Zn", "8c", 0.1483, 0.1483, 0.1483], ["P", "12d", 0.25, 0.5, 0], ["O", "2a", 0, 0, 0], ["N", "24g", 0.1374, 0.1374, 0.4015]], "relaxed_in": "r²SCAN", "starting_structure": "a calculated one from the Materials Project"}, "ground_state": {"method": "r²SCAN", "program": "dft", "energy_above_hull_meV_per_atom": 0, "magnetic_order": "none"}, "notes_on_the_results": {"notes": ["The Born charges, as means over directions and each element's atoms, are 2.17 for Zn, 3.79 for P, −2.12 for O and −2.44 for N. A line's dipole needn't follow from the mean Born charges, since their principal values run from −3.56 to −1.46 for N. A flat surface's strongest phonon polariton, at which the permittivity is −1, lies at 1127 cm⁻¹."]}, "run_times": {"this_property": ["r²SCAN DFPT Γ-point phonons, permittivity and Born charges with their ground state (23 atoms, 32 k-points, further k-points of its own for the field's response): 49 s on 16 vCPUs (AMD EPYC)."]}}